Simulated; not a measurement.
{"step": "NH3* + Cl* → NH2* + HCl*", "face": "θ-CuAl₂(101)", "about": "Part of a network of reactions for the thermal atomic layer deposition of CuAl2 on itself. The slab was cut from the crystal at rev-vdW-DF2's lattice (a = 6.044, c = 4.870 Å), and is 6.3 Å thick, with its lowest 42% of atoms held and Al and Cu outermost. In rev-vdW-DF2 its surface energy is 20% above that of the lowest face that was tried, (001), at chemical potentials midway between those of the film's equilibria with its two neighbouring solids. In rev-vdW-DF2's tests of this slab with Cl, CO and an adatom, a finer k-mesh than the energies' moved an energy of adsorption by up to 0.03 eV (2.5%), a wider cell (where the site was the same) by 0.01 eV (1.1%), and more held layers by 0.11 eV (10.4%), where the percentages are of those energies' mean size. By rev-vdW-DF2's static energies this ending would take up more Al even at the film's Al-poor limit, so a lone fragment here binds to a face that would probably be partly covered. The film is taken to be this form of the crystal, though it may grow in another, or be amorphous.", "method": "Plane-wave PAW DFT in our DFT code. rev-vdW-DF2 made the structures and vibrations, from starts that learned potentials proposed, and r²SCAN+rVV10, optB88-vdW and RPBE are single points on those structures. optB88-vdW is close kin to rev-vdW-DF2, so their agreement shows little, and RPBE has no dispersion, so it binds large fragments too weakly. A star marks what is adsorbed. Each fragment is alone in its cell on a clean face, where a film that grows is crowded and rough. Energies are electronic, with no zero-point energy unless they say so. The slab is Al48Cu24, with its lowest 30 atoms held, in a cell of 1.41 nm² by 22.5 Å, with a dipole correction. Its k-mesh is 2×2 shifted for structures and 3×3 shifted for energies, which are extrapolated from a Gaussian smearing of 0.2 eV. Each energy had a search for lower electronic states. rev-vdW-DF2's also tested for a magnet, and the other methods have spin only where it found one. Wavenumbers are with the slab held still, so by the reduced mass the stretch of a bond to one of its atoms is too low, by up to about half where that atom is much the lighter. Reactants and products are each at their lowest found, and apart, from runs that aren't among those timed here. Atoms count as bonded within 1.22 times the sum of their covalent radii plus 0.1 Å, and hollows of different stacking aren't told apart.", "search": "The learned potential PET-MAD began 18 scans and 40 guesses with the bonds half made, and refined the lowest, which it also tried at 24 other places. Another learned potential climbed from 32 copies of the lowest tops. DFT tried 3 of the lowest paths, and a lower one may exist. Moves between sites and conformers are taken to be faster than the step. One calculator jumped between all these structures, which is the likely cause of any warning on its trajectory's energy.", "known_errors": ["Against 15 barriers of small molecules on Ru, Rh, Ir and NiAl, derived from measurements (three are those of functionals that match molecular beams, one of them RPBE), the mean absolute error was 0.41 eV (46% of the mean size) in rev-vdW-DF2, 0.50 (55%) in r²SCAN+rVV10, 0.35 (39%) in optB88-vdW and 0.16 (18%) in RPBE. On average rev-vdW-DF2 put the 7 from the gas 0.56 eV (77%) too low, the 5 splittings on the surface 0.29 eV (31%) too low and the 3 recombinations 0.28 eV (22%) too high. In rev-vdW-DF2, 29 differences between them of over 0.2 eV (0.87 on average) were 58% off, and 86% had the right sign. So rev-vdW-DF2 missed our pass mark (0.2 eV and 25%, with differences under 50% off and 85% right in sign). RPBE met it. Trends between faces are barely tested. No measured case had a halogen, a precursor or a large ligand, or was on Mo or a silicide.", "A random 162 steps were searched again on PET-MAD alone, about three times as hard and from another seed. In rev-vdW-DF2 its top was over 0.1 eV lower (about 14% of a typical barrier) in 24, and that much higher in 11. Only 10 of the lower ones were converged saddles that lead to the products, and those were at most 0.5 eV lower.", "As a test of the program alone, VASP made r²SCAN+rVV10 single points on the same structures for 1099 steps of smaller fragments without spin. Its barriers differed from our DFT code's by a mean 0.004 eV (0.6% of their mean size), and by at most 0.03."], "outcome": "The top is a saddle that was converged on DFT's forces, with a negative curvature along its mode. DFT relaxations from its two sides gave the structures before and after it. Those could stop at 0.05 eV/Å, so either may be a shelf and no true minimum.", "top_above_the_reactants_eV": {"rev-vdW-DF2": 1.42, "r²SCAN+rVV10": 1.58, "optB88-vdW": 1.38, "RPBE": 1.37, "range": "0.21 eV, 15% of their mean size (0.20 eV without RPBE)"}, "reaction_energy_eV": {"rev-vdW-DF2": 1.2, "r²SCAN+rVV10": 1.36, "optB88-vdW": 1.18, "RPBE": 1.18, "range": "0.18 eV, 15% of their mean size (0.18 eV without RPBE)", "signs": "agree"}, "rates": {"about": "By transition-state theory, at kT/h over the highest in free energy of the top and the two sides, with no tunnelling, diffusion or count of equivalent paths. Where two fragments meet, a constant is per site, and is to be multiplied by both coverages. The adsorbate's atoms vibrate harmonically on a rigid slab, with imaginary modes and those under 50 cm⁻¹ raised to that, which understates the entropy of what is loosely bound.", "°C": [200, 300, 400], "forward": {"rev-vdW-DF2_zero_point_change_to_the_top_eV": -0.14, "rev-vdW-DF2_prefactor_over_the_top_at_300_°C_per_s": "7.8e+12", "log10_rate_constant_per_s": {"rev-vdW-DF2": [-0.7, 1.7, 3.4], "r²SCAN+rVV10": [-2.4, 0.3, 2.2], "optB88-vdW": [-0.3, 2.0, 3.7], "RPBE": [-0.2, 2.1, 3.8], "range": [2.2, 1.8, 1.6], "range_without_RPBE": [2.1, 1.7, 1.5]}}, "backward": {"rev-vdW-DF2_zero_point_change_to_the_top_eV": 0.0, "rev-vdW-DF2_prefactor_over_the_top_at_300_°C_per_s": "2.8e+12", "log10_rate_constant_per_s": {"rev-vdW-DF2": [10.2, 10.6, 10.9], "r²SCAN+rVV10": [10.1, 10.5, 10.8], "optB88-vdW": [10.4, 10.7, 11.0], "RPBE": [10.4, 10.8, 11.0], "range": [0.3, 0.3, 0.2], "range_without_RPBE": [0.3, 0.2, 0.2]}}}, "in_rev-vdW-DF2": {"apart": {"NH3*": "N to 1 Al", "Cl*": "Cl to 1 Al and 1 Cu", "HCl*": "no bond to the slab", "NH2*": "N to 1 Al and 1 Cu"}, "along_the_path": {"before": {"eV_against_the_top_on_the_structures_mesh": -1.16, "parting_N1–H3_Å": 1.04, "forming_H3–Cl5_Å": 2.24, "bonded": "N to 1 Al; Cl to 1 Al"}, "top": {"eV_against_the_top_on_the_structures_mesh": 0.0, "parting_N1–H3_Å": 1.82, "forming_H3–Cl5_Å": 1.35, "bonded": "N to 1 Al"}, "after": {"eV_against_the_top_on_the_structures_mesh": -0.24, "parting_N1–H3_Å": 3.51, "forming_H3–Cl5_Å": 1.33, "bonded": "N to 1 Al and 1 Cu"}}, "at_the_top": {"bonds_to_the_slab_Å": {"N1–Al(s)": [1.86]}, "own_bonds_Å": {"N1–H2": 1.02, "N1–H4": 1.02, "H3–Cl5": 1.35}, "bader_charge_e": -0.79, "bader_charges_e": {"N1": -1.43, "H2": 0.37, "H3": 0.33, "H4": 0.37, "Cl5": -0.43}, "work_function_eV": {"clean": 4.6, "with_it": 4.63}, "largest_move_of_a_slab_atom_Å": 0.14, "wavenumbers_cm-1": "133i 24 50 69 130 380 446 528 610 730 762 1496 2104 3383 3476", "structure_Å": "N1 0.00 0.00 1.51; H2 0.99 -0.10 1.75; H3 0.00 1.63 2.34; H4 -0.56 -0.53 2.18; Cl5 0.10 2.86 2.87; Al(s) -0.71 0.63 -0.09"}}, "run_times": ["a search for a fragment's poses with the learned potential PET-MAD (76 atoms): 172 s on 16 vCPUs (Intel Xeon).", "a search for a step's saddles with the learned potential PET-MAD (77 atoms): 1,498 s on 16 vCPUs (AMD EPYC).", "rev-vdW-DF2 search for a saddle and its ends in our DFT code, with the learned potential PET-MAD choosing the steps, 2 runs (77 atoms): 347 to 445 s each on 16 vCPUs (AMD EPYC).", "rev-vdW-DF2 relaxation of a slab in our DFT code (72 atoms): 53 s on 16 vCPUs (Intel Xeon).", "rev-vdW-DF2 single point on a slab in our DFT code, with a search for lower electronic states, 3 runs (72 to 77 atoms): 18 to 560 s each on 16 vCPUs (AMD EPYC, Intel Xeon).", "r²SCAN+rVV10 single point on a slab in our DFT code, with a search for lower electronic states, 2 runs (72 to 77 atoms): 86 to 152 s each on 16 vCPUs (AMD EPYC, Intel Xeon).", "optB88-vdW single point on a slab in our DFT code, with a search for lower electronic states, 2 runs (72 to 77 atoms): 28 to 78 s each on 16 vCPUs (AMD EPYC, Intel Xeon).", "RPBE single point on a slab in our DFT code, with a search for lower electronic states, 2 runs (72 to 77 atoms): 21 to 59 s each on 16 vCPUs (AMD EPYC, Intel Xeon).", "searches for saddles and their ends with a learned potential, and not DFT (77 atoms): 23 s on one shared H100.", "rev-vdW-DF2 force constants of an adsorbate by finite differences in our DFT code (77 atoms): 604 s on 16 vCPUs (Intel Xeon)."]}